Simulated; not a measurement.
{"formula": "Na3PuSb2Se6", "space_group": "C2/m", "property": "magnetic ordering temperature, exchange couplings and magnons", "method": {"name": "r²SCAN+rVV10 fit to collinear orders' energies, with a classical Monte Carlo", "program": "The DFT code and UppASD 6.0.2", "known_error": "Our tests had too few crystals with such spins to give its error."}, "notes": ["These values belong to the calculated collinear order, which may well not be the real one, and another order would have others.", "The couplings are from the energies of collinear orders, with the relaxed crystal held. 10 runs were made, in cells of up to 24 atoms. The k-meshes have 30 to 32 points.", "The Curie–Weiss temperature is much rougher than an ordering temperature, and can have the wrong sign where couplings compete.", "With the same couplings, quantum spins S would have mean-field and Curie–Weiss temperatures (S + 1)/S times as large as these classical ones.", "The remaining notes are on the crystal's structure and ground state.", "A partly filled 5f shell has several states in r²SCAN, and a calculation can end in one that is up to 0.1 eV per atom above the lowest, with another gap and another ranking of the magnetic orders.", "r²SCAN puts the filled 5f levels of plutonium too high and the empty ones too low, so the real gap may be much wider than r²SCAN's.", "The ground state leaves out spin–orbit coupling, which may narrow its gap.", "r²SCAN+rVV10 can choose the wrong magnetic order, or give one to a crystal that really has none."], "caution": "Some of these results are doubtful; see the notes after them.", "values": {"neel_temperature_K": null}, "structure": {"cell": {"a": 7.196, "b": 12.474, "c": 7.292, "beta": 109.16}, "sites": [["Na", "2a", 0, 0, 0], ["Na", "4g", 0, 0.3311, 0], ["Pu", "2d", 0, 0.5, 0.5], ["Sb", "4h", 0, 0.1666, 0.5], ["Se", "4i", 0.2416, 0, 0.7368], ["Se", "8j", 0.2473, 0.3308, 0.7357]], "relaxed_in": "r²SCAN+rVV10", "starting_structure": "a calculated one from the Alexandria database"}, "ground_state": {"method": "r²SCAN+rVV10", "program": "dft", "energy_above_hull_meV_per_atom": 15, "magnetic_order": "antiferromagnetic"}, "notes_on_the_results": {"notes": ["Because of the f moments of Pu, none of the figures below is given as a value.", "They are fitted to E = −Σ J e·e over pairs of unit vectors, so a positive J favours parallel spins. There are 5 couplings, out to 9.4 Å, which take in those of longer bonds. They have as many terms as there are energies, so nothing tests the fit. The spins are Pu 5.0 μB, by the orders' net moments. Spin–orbit coupling is left out, and the functional describes the f moments of Pu badly, so what follows may be far from the truth.", "The chief couplings in meV, each with the first atom's number of such neighbours and how their spins lie: Pu–Pu −1.91 (6 at 7.20 Å, 67% opposed), +1.59 (2 at 7.29 Å, parallel), +1.65 (2 at 8.40 Å, opposed), +1.67 (4 at 9.37 Å, half opposed).", "All of one atom's couplings add up to: Pu +3.71 meV. In such a sum each counts as positive where it favours this order. In the model, parallel spins lie 1.0 meV per spin above this order, with the structure held.", "Cooled in UppASD, the model ends in a spiral or canted state, 3.4 meV per spin below this order. That gain is 64.6% of the cooled state's energy. In that state the Pu–Pu pairs at 7.20 Å that are parallel in this order have a mean cosine of 0.00, and the Pu–Pu pairs at 9.37 Å that are opposed in this order have a mean cosine of +1.00.", "In a classical Monte Carlo (UppASD) the cooled state orders at 26 K, against 40 K in mean field. That state isn't the collinear order that was calculated. The order's stiffness depends on distant couplings, which stand in for all longer ones, so the Monte Carlo's figure is rough. The Curie–Weiss temperature is +6.5 K for these classical spins.", "The remaining notes are on the crystal's structure and ground state.", "The ground state's moments on plutonium are the spins alone, without the orbital moments that spin–orbit coupling brings. The real moments on plutonium, and their order, may be quite different, or they may vanish."]}, "run_times": {"this_property": ["r²SCAN+rVV10 single point, 10 runs (24 atoms, spin-polarised): from 4.8 min to 14 min (both of those: 32 k-points) on 16 vCPUs (Intel Xeon), summing to 91 min.", "UppASD, classical Heisenberg Monte Carlo temperature scan with the model's ground state (2 spins and 14 couplings per cell, supercells of some thousands of spins): 43 s on 16 vCPUs (AMD EPYC).", "Together these used 24 vCPU-hours."]}}